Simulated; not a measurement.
{"material": "amorphous Hf₅₀La₃₉Si₁₁ oxynitride with 26% N", "nominal_atomic_percent": {"Hf": 19.25, "La": 15.02, "N": 15.99, "O": 45.51, "Si": 4.24}, "how_its_cells_were_made": "The learned potential PET-MAD-S 1.6 cooled 6 melts of about 100 atoms (starting temperature 4200 to 4500 K) at 97 to 280 K/ps, with its pressure corrected to DFT's, to 45% of their starting temperature, and then to 300 K in a few ps. VASP, in r²SCAN+rVV10 without spin, then relaxed each glass's atoms and volume at 0 K. Springs kept the hot anions from pairing. So fast a quench leaves more disorder than a real glass has, and the composition may really crystallise or unmix.", "cell": "Number 5 of 6. One cell's values scatter about the glass's.", "atoms_in_the_cell": {"Hf": 19, "La": 16, "N": 16, "O": 46, "Si": 4}, "structure": {"method": "A learned potential's quench, last relaxed in r²SCAN+rVV10 by our DFT code.", "cubic_cell_side_angstrom": 11.331, "positions_angstrom": {"Hf": [[7.82, 9.71, 7.52], [7.21, 6.3, 6.78], [8.23, 7.75, 0.56], [1.97, 1.46, 5.51], [4.76, 0.16, 4.41], [9.05, 6.14, 3.19], [9.95, 7.64, 8.6], [7.05, 8.84, 3.88], [0.14, 1.89, 10.98], [10.07, 10.7, 2.25], [10.41, 5.05, 10.56], [2.16, 0.76, 2.33], [3.52, 3.31, 3.48], [1.62, 3.05, 8.13], [8.43, 0.33, 4.78], [11.19, 7.92, 0.37], [10.98, 3.1, 4.34], [5.91, 7.96, 9.61], [4.07, 8.79, 7.11]], "La": [[5.65, 5.51, 1.41], [4.77, 0.49, 8.27], [2.24, 10.34, 10.85], [4.55, 6.41, 4.54], [7.01, 3.44, 4.83], [2.34, 8.98, 3.33], [4.15, 2.39, 0.05], [0.28, 10.35, 7.96], [9.61, 3.65, 7.6], [1.03, 6.07, 5.82], [8.62, 11.11, 10.55], [2.13, 6.96, 9.25], [1.16, 5.14, 1.86], [8.46, 2.7, 1.42], [4.67, 4.63, 8.25], [5.53, 10.58, 1.14]], "N": [[9.64, 7.06, 10.5], [6.83, 6.47, 10.81], [9.73, 9.33, 0.89], [1.87, 8.01, 1.04], [1.4, 2.36, 3.59], [7.1, 0.11, 8.54], [9.25, 2.06, 3.96], [4.15, 1.45, 2.7], [0.42, 3.06, 6.25], [5.27, 9.78, 3.51], [10.17, 6.49, 1.63], [7.31, 7.3, 2.4], [1.91, 1.47, 0.44], [7.8, 7.71, 8.16], [4.55, 7.05, 8.32], [0.2, 3.34, 9.46]], "O": [[3.19, 10.44, 1.64], [4.31, 8.57, 11.09], [8.48, 4.23, 10.72], [7.5, 9.95, 5.57], [10.01, 0.94, 0.94], [7.16, 4.96, 8.48], [2.73, 9.48, 8.36], [3.06, 7.8, 5.63], [9.13, 1.78, 9.03], [5.67, 5.03, 6.2], [10.16, 5.57, 8.51], [7.06, 9.23, 11.01], [9.43, 9.73, 8.87], [6.54, 1.1, 4.71], [2.52, 5.16, 4.11], [3.28, 3.99, 1.62], [0.38, 8.16, 4.65], [0.71, 10.59, 2.36], [1.78, 1.0, 7.45], [4.12, 7.23, 2.22], [5.74, 9.42, 8.15], [10.84, 5.04, 3.93], [6.95, 1.13, 0.63], [0.5, 7.41, 7.61], [4.37, 10.69, 6.27], [10.22, 10.38, 4.43], [0.81, 5.94, 10.97], [5.23, 4.34, 3.55], [4.3, 0.18, 10.49], [3.7, 2.33, 5.47], [3.51, 2.68, 8.97], [8.09, 10.54, 3.01], [2.51, 11.2, 4.4], [2.29, 4.94, 7.72], [9.08, 0.4, 6.77], [9.93, 8.95, 6.6], [7.85, 4.53, 2.74], [3.64, 6.11, 11.23], [6.37, 7.56, 5.42], [5.85, 4.04, 10.59], [9.11, 7.91, 4.33], [0.45, 8.68, 9.87], [10.81, 3.61, 0.78], [7.49, 2.49, 7.06], [0.18, 0.17, 9.93], [8.53, 5.21, 5.78]], "Si": [[7.15, 4.96, 10.12], [10.28, 8.83, 5.01], [8.12, 1.22, 7.87], [3.45, 7.49, 0.72]]}}, "density": {"method": "The volume that VASP's r²SCAN+rVV10 gave after the learned potential's quench.", "known_error": "It was 4% from the measured density (root mean square) in 45 oxide glasses and dense films.", "g_per_cm3": 7.63}, "thermal_conductivity": {"method": "Calculated by the harmonic theory of Allen and Feldman, in r²SCAN+rVV10 without spin, by our plane-wave PAW DFT code. That relaxed the cell's atoms again at its volume, to 0.003 eV/Å, and found its force constants by perturbation theory, at 500 eV and Γ. They were interpolated to 4×4×4 wavevectors, with the long-ranged forces of the Born charges. A mode's diffusivity sums its couplings to the others by the heat flux, and we gave that sum's delta function a Gaussian's standard deviation of 0.97 meV, which is four spacings of the lower half of the modes. The modes have Bose–Einstein statistics, and the structure is frozen at every temperature. Anharmonicity, the long free paths of sound waves, any electrons' heat and a film's interfaces are left out.", "known_error": "It usually reads low, and it failed its check on films. For about 55 bulk oxide glasses at room temperature, it gave a median 0.8 of the measured value, and 0.65 to 1.1 for eight in ten. About a quarter of those were measured as diffusivities, which we multiplied by our own heat capacities. For 19 oxide and nitride films the median was 0.8 too, but that range was 0.5 to 1.6, and it predicted the changes between one laboratory's films no better than assuming none. In–Zn and In–Ga–Zn oxides read 0.45 to 0.75, and no oxide of Hf or Zr could be checked. Other temperatures are nearly unchecked, and the cold values can be much lower still, as Si₃N₄'s was at 100 K.", "at_300_k_w_per_m_k": 0.711, "along_x_y_and_z_at_300_k_w_per_m_k": [0.669, 0.744, 0.718], "by_temperature_w_per_m_k": {"100 K": 0.388, "150 K": 0.514, "200 K": 0.604, "250 K": 0.667, "300 K": 0.711, "400 K": 0.764, "500 K": 0.794, "600 K": 0.811}}, "dielectric_response": {"method": "Perturbation theory in r²SCAN+rVV10 by our DFT code, on a shifted 2×2×2 mesh, with the ions' part from the harmonic modes at Γ. One soft mode can dominate that part in a cell.", "known_error": "These weren't themselves checked against measurements. In 356 oxide cells both constants were a median 2% above those of a method in VASP, whose static constant erred by about 25% against measured oxides. That one was 1.6 to 1.8 times too high for five of nine films with much La or Zr, and only 0.4 to 0.6 of the four highest measured constants, those of Nb₂O₅, SrTa₂O₆, LaLuO₃ and a bismuth borate.", "electronic_dielectric_constant": 4.8, "static_dielectric_constant": 24.1, "mean_born_charges_e": {"Hf": 4.57, "La": 4.22, "N": -3.09, "O": -2.56, "Si": 3.21}}, "notes_on_the_results": {"remarks": ["1 of the 6 melts showed Bragg peaks at first, and ended amorphous only when cooled again, faster."]}, "run_times": ["r²SCAN+rVV10 relaxation, perturbation theory with a field and Allen–Feldman sums in our DFT code (101 atoms): 743 s on 16 vCPUs (AMD EPYC)."]}